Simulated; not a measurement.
{"material": "amorphous Ge₃₁Te₅₆Se₁₃", "nominal_atomic_percent": {"Ge": 31.0, "Se": 13.0, "Te": 56.0}, "how_its_cells_were_made": "A learned potential (a NEP) cooled 6 melts of about 100 atoms (starting temperature 1200 K) at 0.7 K/ps, under 0.3 GPa, and another, PET-MAD, annealed them. VASP, in r²SCAN+rVV10 without spin, then relaxed each glass's atoms and volume at 0 K. The melts were cooled under a load, which was chosen to bring six trial glasses near their measured densities. So fast a quench leaves more disorder than a real glass has, and the composition may really crystallise or unmix.", "cell": "Number 5 of 6. One cell's values scatter about the glass's.", "atoms_in_the_cell": {"Ge": 31, "Se": 13, "Te": 56}, "structure": {"method": "A learned potential's quench, last relaxed in r²SCAN+rVV10 by our DFT code.", "cubic_cell_side_angstrom": 14.919, "positions_angstrom": {"Ge": [[10.04, 0.09, 6.79], [5.5, 8.69, 4.75], [3.23, 11.65, 3.15], [4.98, 5.17, 13.76], [10.86, 3.2, 12.81], [7.74, 9.11, 10.63], [1.28, 6.46, 6.11], [10.76, 6.82, 14.28], [13.81, 2.39, 10.81], [5.72, 4.55, 6.43], [8.25, 2.78, 9.89], [7.69, 9.66, 8.23], [7.56, 2.36, 14.3], [0.9, 10.81, 10.44], [0.87, 13.33, 2.53], [6.49, 4.4, 2.29], [9.4, 3.73, 5.35], [3.87, 4.26, 4.63], [6.14, 12.26, 5.73], [8.46, 8.08, 13.42], [11.32, 9.97, 1.06], [7.78, 11.67, 2.42], [1.6, 3.6, 8.13], [13.69, 1.7, 3.06], [9.84, 7.82, 3.56], [14.11, 8.15, 8.49], [6.03, 0.92, 7.92], [4.03, 0.66, 5.25], [11.87, 4.93, 2.86], [13.83, 13.65, 10.16], [11.25, 13.84, 1.84]], "Se": [[11.52, 2.59, 2.61], [14.73, 11.99, 8.67], [8.74, 4.18, 13.27], [12.49, 8.51, 14.52], [5.24, 2.79, 13.86], [14.28, 10.7, 12.22], [9.51, 9.94, 11.96], [4.35, 3.43, 2.42], [11.62, 12.11, 0.12], [13.79, 14.65, 1.64], [2.78, 5.81, 7.84], [10.07, 6.01, 1.67], [6.88, 11.85, 8.07]], "Te": [[5.69, 9.32, 12.25], [0.43, 3.33, 1.84], [5.12, 2.58, 9.7], [14.12, 1.56, 13.24], [8.37, 0.19, 8.9], [11.26, 13.45, 10.14], [14.54, 4.45, 6.36], [0.01, 0.81, 9.08], [11.27, 0.76, 13.6], [7.15, 5.72, 4.44], [2.41, 5.74, 13.87], [2.75, 14.31, 11.85], [12.58, 4.93, 13.75], [4.63, 12.53, 14.58], [14.3, 5.77, 2.53], [11.98, 9.49, 9.59], [1.6, 9.3, 2.13], [8.11, 6.5, 10.91], [5.35, 0.18, 11.21], [14.81, 11.25, 1.23], [8.77, 9.45, 1.09], [14.83, 8.7, 6.07], [3.77, 10.72, 5.6], [10.77, 12.29, 4.03], [2.09, 2.38, 5.27], [5.98, 7.92, 7.35], [6.72, 11.89, 12.96], [5.39, 6.05, 11.27], [8.59, 4.49, 7.86], [6.42, 6.41, 0.59], [2.68, 8.5, 14.58], [11.33, 12.84, 7.44], [2.42, 3.11, 12.1], [11.2, 5.81, 5.24], [10.15, 8.9, 7.47], [4.68, 14.29, 3.04], [4.12, 14.12, 7.44], [14.46, 13.29, 12.69], [1.42, 8.37, 9.85], [0.44, 4.53, 10.67], [11.25, 3.07, 10.22], [8.1, 2.39, 1.9], [6.4, 1.97, 5.54], [8.89, 14.36, 4.56], [11.48, 2.26, 6.69], [2.58, 0.19, 1.5], [5.3, 10.62, 1.64], [12.98, 5.78, 8.83], [2.66, 6.49, 3.94], [3.26, 11.76, 10.84], [8.34, 0.17, 13.27], [12.05, 7.15, 11.18], [12.19, 9.29, 3.41], [0.87, 13.42, 5.09], [7.79, 10.26, 4.73], [13.68, 0.61, 5.47]]}}, "density": {"method": "The volume that VASP's r²SCAN+rVV10 gave after the learned potential's quench.", "known_error": "It was about 4% under the measured density in 32 chalcogenide glasses and films.", "g_per_cm3": 5.21}, "thermal_conductivity": {"method": "Calculated by the harmonic theory of Allen and Feldman, in r²SCAN+rVV10 without spin, by our plane-wave PAW DFT code. That relaxed the cell's atoms again at its volume, to 0.003 eV/Å, and found its force constants by perturbation theory, at 300 eV and Γ. They were interpolated to 4×4×4 wavevectors, with the long-ranged forces of the Born charges. A mode's diffusivity sums its couplings to the others by the heat flux, and we gave that sum's delta function a Gaussian's standard deviation of 0.3 meV, which is four spacings of the lower half of the modes. The modes have Bose–Einstein statistics, and the structure is frozen at every temperature. Anharmonicity, the long free paths of sound waves, any electrons' heat and a film's interfaces are left out.", "known_error": "It usually reads low, and it failed its check on changes. For about 35 chalcogenide glasses and films at room temperature, it gave a median of about 0.75 of the measured value, and 0.6 to 1.15 for eight in ten. Most bulk selenides read about 0.7, as did Ge₂Sb₂Te₅, the best-measured film, while one laboratory's films and two Te-rich glasses mostly read high. It followed the changes among bulk Ge–Ga–Se glasses, but among like tellurides it did worse than assuming none. Other temperatures are unchecked, and many such glasses soften or crystallise below 600 K.", "cautions": ["Some of these results are doubtful; see the notes after them."], "at_300_k_w_per_m_k": 0.139, "along_x_y_and_z_at_300_k_w_per_m_k": [0.141, 0.148, 0.128], "by_temperature_w_per_m_k": {"100 K": 0.131, "150 K": 0.136, "200 K": 0.138, "250 K": 0.139, "300 K": 0.139, "400 K": 0.14, "500 K": 0.14, "600 K": 0.14}, "notes_on_the_results": {"cautions": ["In this cell, some interpolated modes away from Γ are imaginary, and are left out."]}}, "dielectric_response": {"method": "Perturbation theory in r²SCAN+rVV10 by our DFT code, on one shifted k-point, with the ions' part from the harmonic modes at Γ. One soft mode can dominate that part in a cell.", "known_error": "These weren't checked against measurements, and defect levels in a quenched cell's gap can inflate them. In 99 chalcogenide cells the electronic constant was a median 6% above that of a method in VASP, and the static one 9%. In this cell, the program warned that the k-points may be too few for this response.", "electronic_dielectric_constant": 13.9, "static_dielectric_constant": 28.8, "mean_born_charges_e": {"Ge": 2.28, "Se": -1.98, "Te": -0.8}}, "run_times": ["r²SCAN+rVV10 relaxation, perturbation theory with a field and Allen–Feldman sums in our DFT code (100 atoms): 3,012 s on 16 vCPUs (AMD EPYC)."]}